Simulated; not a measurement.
{"formula": "NaCa4(BO3)3", "space_group": "Ama2", "property": "Seebeck coefficient against doping and temperature", "of": {"carriers": "electrons"}, "method": {"name": "Boltzmann equation at a constant relaxation time, on HSE06's bands with spin–orbit coupling, as our own script fitted them to its levels and r²SCAN's", "program": "The DFT code and BoltzTraP2 26.3.1", "known_error": "In our only tests with gaps over 1 eV in r²SCAN, on three oxides and TiCoSb, whose gaps reach 2.2 eV, it fell short of all 14 measured coefficients, typically by a third. Our checks add no k-points between the lines that a note describes, so a value can occasionally be off by several times what they show, above all where many bands cross near an edge, as in a supercell."}, "notes": ["Each mass is that of one parabolic band with as many electrons and the same conductivity or Seebeck coefficient.", "The values without an axis are for grains of all orientations side by side.", "While one sign of carrier conducts, the coefficient depends on how the relaxation time changes with energy, and not on its length. The second set of values has scattering in proportion to the density of states, which in doped crystals missed measurements by more, nearly always falling short, and sometimes had the wrong sign.", "The highest power factor is sought among the dopings of 10¹⁷ to 10²¹ per cm³ that give the coefficient the carriers' own sign, and leave the Fermi level within 0.5 eV of the gap.", "Doping only moves the Fermi level in the static crystal's bands, which is crude at 10²¹ per cm³. Phonon drag and polarons are left out, and whether the crystal can be so doped or so heated isn't calculated.", "The remaining notes are on the crystal's structure and ground state.", "The gap in r²SCAN is typically 20 to 30% too narrow, by our tests."], "values": {"net_doping_per_cm3": [1e+18, 1e+19, 1e+20, 1e+21], "seebeck_coefficient_microvolt_per_K": {"300 K": [-418, -226, -76, null], "600 K": [-509, -313, -135, null], "900 K": [-562, -365, -179, null]}, "seebeck_coefficient_with_scattering_by_density_of_states_microvolt_per_K": {"300 K": [-374, -185, -49, null], "600 K": [-461, -266, -96, null], "900 K": [-512, -315, -133, null]}, "seebeck_coefficient_by_axis_microvolt_per_K": {"a": {"300 K": [null, null, -76, null], "600 K": [-509, -313, -136, null], "900 K": [-563, -366, -179, null]}, "b": {"300 K": [-418, -226, -76, null], "600 K": [-508, -312, -135, null], "900 K": [-562, -365, -178, null]}, "c": {"300 K": [-418, -226, -75, null], "600 K": [-508, -312, -134, null], "900 K": [-561, -364, -178, null]}}, "conductivity_over_relaxation_time_1e18_per_ohm_m_s": {"300 K": [0.05, 0.5, 4.8, null], "600 K": [0.048, 0.48, 4.7, null], "900 K": [0.047, 0.47, 4.5, null]}, "conductivity_over_relaxation_time_by_axis_1e18_per_ohm_m_s": {"a": {"300 K": [null, null, 4.8, null], "600 K": [0.049, 0.49, 4.8, null], "900 K": [0.048, 0.47, 4.6, null]}, "b": {"300 K": [0.056, 0.56, 5.4, null], "600 K": [0.054, 0.54, 5.2, null], "900 K": [0.052, 0.52, 5.1, null]}, "c": {"300 K": [0.043, 0.43, 4.1, null], "600 K": [0.042, 0.42, 4.0, null], "900 K": [0.04, 0.4, 3.9, null]}}, "fermi_level_above_the_conduction_band_bottom_eV": {"300 K": [-0.06, 0.01, 0.13, null], "600 K": [-0.18, -0.05, 0.12, null], "900 K": [-0.31, -0.13, 0.09, null]}, "conductivity_mass_in_electron_masses": {"300 K": [0.57, 0.57, 0.59, null], "600 K": [0.58, 0.58, 0.6, null], "900 K": [0.6, 0.6, 0.62, null]}, "seebeck_mass_in_electron_masses": {"300 K": [0.56, 0.56, 0.56, null], "600 K": [0.56, 0.56, 0.57, null], "900 K": [0.57, 0.57, 0.57, null]}, "highest_power_factor_over_relaxation_time_1e10_W_per_m_K2_s": {"300 K": 3.1, "600 K": 8.5, "900 K": 15}, "doping_at_that_power_factor_per_cm3": {"300 K": 3e+19, "600 K": 1e+20, "900 K": 2e+20}, "seebeck_coefficient_at_that_power_factor_microvolt_per_K": {"300 K": -136, "600 K": -135, "900 K": -138}, "gap_of_these_bands_eV": 5.91}, "structure": {"cell": {"a": 10.655, "b": 11.205, "c": 6.469}, "sites": [["Na", "4b", 0.25, 0.0727, 0.0051], ["Ca", "4a", 0, 0, 0.4318], ["Ca", "4b", 0.25, 0.3497, 0.205], ["Ca", "8c", 0.0282, 0.2861, 0.5719], ["B", "4a", 0, 0, 0.8558], ["B", "4b", 0.25, 0.1217, 0.4189], ["B", "4b", 0.25, 0.3286, 0.7792], ["O", "4a", 0, 0, 0.0672], ["O", "4b", 0.25, 0.0458, 0.5828], ["O", "4b", 0.25, 0.3602, 0.5744], ["O", "8c", 0.0284, 0.3964, 0.2506], ["O", "8c", 0.1389, 0.161, 0.3255], ["O", "8c", 0.1386, 0.3107, 0.885]], "relaxed_in": "r²SCAN", "starting_structure": "a measured one from the Crystallography Open Database"}, "ground_state": {"method": "r²SCAN", "program": "dft", "energy_above_hull_meV_per_atom": 3, "magnetic_order": "none"}, "notes_on_the_results": {"notes": ["The bands are r²SCAN's, corrected by a fit to HSE06's own levels at 37 k-points. Near the edges the fit misses a point that is left out of it by about 2 meV, on average.", "The bands have a gap of 5.91 eV, against a gap of 4.86 eV in r²SCAN with spin–orbit coupling.", "Within 0.3 eV of their bottom, the conduction bands have minima at Γ (one valley).", "The sums count the calculated bands' states within 1.2 eV of the band edges, with BoltzTraP2's limit on the Fermi function's argument (fd._FD_XMAX) set to 60. For the second set, our script finds the mean squared velocity at each energy in bins of 0.005 meV, on up to eight randomly shifted k-meshes.", "BoltzTraP2 interpolated the bands from 296 k-points that symmetry leaves distinct, and misses further points near the edges by about 1 meV. The crystal's lattice planes lie up to 10.7 Å apart, so each k-point near a band edge was put on a line of 12 across the zone, at right angles to those planes. As a check, the sums were repeated with lines of half as many, and with a Fourier series that is smoother from one line to the next, each time with other random shifts. That changes the given tables of Seebeck coefficients and conductivities by 4% or less, with a coefficient's size taken as at least 86 μV/K and at most 500. Any that it changes by over 5%, or doesn't give, is null, as is an axis's coefficient wherever its conductivity is. So is any mass or power factor that rests on one, or itself changes by over 10%, or whose best doping isn't settled.", "A Seebeck coefficient is also null where the Fermi level would lie over 0.5 eV beyond the gap, which wasn't calculated."]}, "run_times": {"this_property": ["r²SCAN+SOC single point with band energies, 6 runs (34 atoms, 24 k-points): from 20 s (bands at 12 k-points) to 2.1 min (bands at 72 k-points) on 16 vCPUs, summing to 5.5 min.", "Gaussian-process model of a hybrid's correction to the bands, 3 runs: 1 s each on 4 vCPUs (AMD EPYC), summing to 3 s.", "HSE06+SOC single point with band energies, 5 runs (34 atoms, 16 k-points, bands at 6 k-points, light settings): 2.7 to 5.0 min each on 32 vCPUs (Intel Xeon), summing to 18 min.", "r²SCAN+SOC single point with band energies, 3 runs (34 atoms, 24 k-points): from 2.0 min (bands at 66 k-points) to 4.7 min (bands at 65 k-points) on 16 vCPUs (Intel Xeon), summing to 10 min.", "BoltzTraP2, band interpolation and Boltzmann transport, 3 runs (34 atoms, 34 bands): from 56 s to 75 s (both of those: 296 irreducible k-points) on 4 vCPUs (AMD EPYC), summing to 3.3 min.", "BoltzTraP2, band interpolation and search for valleys (34 atoms, 34 bands, 105 irreducible k-points): 4 s on 4 vCPUs (AMD EPYC).", "Together these used 14 vCPU-hours."]}}